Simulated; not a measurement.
{"formula": "Ti6IrBi2", "space_group": "P-62m", "property": "magnetocrystalline anisotropy and orbital moments", "method": {"name": "r²SCAN with spin–orbit coupling, in the projected form, by second variation, summed by tetrahedra, without the spins' canting", "program": "dft", "known_error": "On 20 ferromagnetic metals in our tests, given their measured structures and orders, it had the measured easy direction for 16 and the anisotropy constant within a factor of two for 10, but another order can reverse its sign. r²SCAN has no unique form for spins that can tilt. On 60 random magnets with small cells, in the DFT code but with smearing, older PAW data and coarser k-meshes, the spin–orbit part in its multicollinear form, which we trust less, differed from the projected form's by a median of 21%, and had the other sign for 6."}, "notes": ["With so heavy an element, second variation can be a third off a self-consistent result.", "The anisotropy is for 0 K, and includes the dipolar energy. We haven't tested the orbital moments against measurements."], "caution": "The crystal's structure or ground state is in some doubt; see the notes after the results.", "structure": {"cell": {"a": 7.479, "c": 3.53}, "sites": [["Ti", "3f", 0.3856, 0, 0], ["Ti", "3g", 0.7569, 0, 0.5], ["Ir", "1a", 0, 0, 0], ["Bi", "2d", "1/3", "2/3", 0.5]], "relaxed_in": "r²SCAN", "starting_structure": "a calculated one from the Open Quantum Materials Database"}, "values": {"anisotropy_constant_MJ_per_m3": 1.28, "anisotropy_energy_meV_per_magnetic_atom": 0.46, "easy_axis": "[210]", "hard_axis": "b", "direction_is_clear_of_the_k_point_error": true, "orbital_moments_μB": {"spins along [210]": {"Ti1": -0.016}, "spins along c": {"Ti1": -0.023}}}, "ground_state": {"method": "r²SCAN", "program": "dft", "energy_above_hull_meV_per_atom": 63, "magnetic_order": "antiferromagnetic", "kind_of_order_is_decided_in_this_method": false}, "notes_on_the_results": {"notes": ["In the calculated order, spins are opposed in all of the Ti1–Ti1 pairs at 3.53 Å and in 2/3 at 4.02 Å. An element's sites are numbered as they come in the structure. The real crystal's pattern can be another.", "Spin–orbit coupling is added to the collinear state by second variation. In r²SCAN the spin moments within atomic spheres are Ti1 ±0.74 μB.", "The easiest direction is [210]. Spins along c cost 0.46 meV per magnetic atom more, and along b, the hardest, 0.62. The barrier between the first two is K = 1.28 MJ/m³, to within about 0.05 from the k-points and how they are summed. The order has less symmetry than the crystal, and this is for the domain whose spins are reversed by the shortest step along [110] and kept by that along b.", "In meV per magnetic atom, the energy along c less that along [210] is made of +0.42 from spin–orbit coupling in second variation with smearing, +0.04 from removing the smearing and +0.00 from the dipolar fields between the atoms (without a sample's shape). Half the change in each element's spin–orbit energy is Ti +0.01, Ir +0.20, Bi +0.11. That splits what two elements cause together equally between them, and would add up to the first part if second order were exact.", "Orbital moments are means over a site's atoms, projected on orthogonalised (Löwdin) atomic orbitals, in second variation, and positive where parallel to the atom's spin.", "The dipolar part is summed over the spin density of the run without spin–orbit coupling. It leaves out each atom's field on itself, taking an atom to be all the points that lie nearest to it.", "In its projected form, r²SCAN sees the spin density only along the direction that is being tested, so a tilt of the spins away from that direction has no exchange field. Symmetry lets the spins cant when they lie along some of these directions. The projected form leaves out the energy of that canting, which can exceed the whole anisotropy, and reverse its sign.", "The finest k-mesh has 1,080 points. The directions' energies are summed on it by tetrahedra, which have no smearing but converge more slowly with the k-mesh. The density, the spin and orbital moments and the elements' shares have a Gaussian smearing of 0.1 eV. The PAW data and the cutoff, of 627 eV, are the defaults of the DFT code.", "The remaining notes are on the crystal's structure and ground state.", "Only some starts reach its moments, and DFT often gives such a metal moments that the real one lacks, so this one's may not be real.", "In its magnetic order, a distortion shifts atoms by up to 0.02 Å, which is averaged out in the structure that is given."]}, "run_times": {"this_property": ["r²SCAN single point (18 atoms, 135 k-points, spin-polarised): 3.1 min on 8 vCPUs (Intel Xeon).", "NumPy and SciPy, dipolar sum over the spin density: 22 s on 8 vCPUs (Intel Xeon).", "r²SCAN single point with force-theorem magnetic anisotropy, continued from the converged state (18 atoms, 135 k-points, 1,080-point k-mesh for the non-self-consistent bands, spin-polarised): 26 min on 8 vCPUs (Intel Xeon).", "Together these used 3.9 vCPU-hours."]}}